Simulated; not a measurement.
{"formula": "Ba3Fe3Se7", "space_group": "P6_3mc", "property": "Bader charges", "method": {"name": "r²SCAN+rVV10, with Bader's analysis of the density", "program": "our DFT code", "known_error": "In our tests on over 100 crystals, our DFT code's and VASP's mean charges of an element differed by 0.01 e in the median, and by about 0.3 e at most, in perchlorates, where our DFT code's match a calculation with all the electrons."}, "notes": ["Sites are numbered by element in the order of the structure's list, and are given only where an element's atoms differ by 0.05 e or more.", "A range is over the atoms of one site, which the magnetic order or its distortion makes unlike.", "A Bader charge is not an oxidation state: in a salt it's usually smaller, and in an alloy it also counts how the atoms share the space.", "Our own script averages the atoms' charges, and gives any maximum of the density on a bond between two like atoms of a non-metal or metalloid to those atoms.", "The remaining notes are on the crystal's structure and ground state.", "A non-collinear magnetic order, of which none was calculated, may be lower.", "Without a U, the gap in r²SCAN+rVV10 of a compound with moments on an open d shell can be several times too narrow.", "r²SCAN+rVV10 can choose the wrong magnetic order, or give one to a crystal that really has none."], "caution": "The crystal's structure or ground state is in some doubt; see the notes after the results.", "structure": {"cell": {"a": 10.895, "c": 7.289}, "sites": [["Ba", "6c", 0.1854, 0.8146, 0], ["Fe", "6c", 0.2482, 0.7518, 0.4856], ["Se", "2b", "1/3", "2/3", 0.7391], ["Se", "6c", 0.1308, 0.8692, 0.5811], ["Se", "6c", 0.4556, 0.5444, 0.3122]], "relaxed_in": "r²SCAN+rVV10", "starting_structure": "a measured one from the Crystallography Open Database"}, "values": {"mean_charges_e": {"Ba": 1.47, "Fe": 0.92, "Se": -1.02}, "charges_of_unlike_sites_e": {"Se1": -1.0, "Se2": {"from": -1.08, "to": -1.01}, "Se3": {"from": -1.05, "to": -0.96}}, "mean_basin_volumes_Å3": {"Ba": 27.7, "Fe": 12.6, "Se": 36.1}}, "ground_state": {"method": "r²SCAN+rVV10", "program": "our DFT code", "energy_above_hull_meV_per_atom": 0, "magnetic_order": "antiferromagnetic"}, "notes_on_the_results": {"notes": ["The remaining notes are on the crystal's structure and ground state.", "In its magnetic order, a distortion strains the crystal by up to 1.6% and shifts atoms by up to 0.08 Å, which is averaged out in the structure that is given."]}, "run_times": {"this_property": ["Our DFT code, r²SCAN+rVV10 single point with Bader charges (26 atoms, 80 k-points, spin-polarised): 7.8 min on 16 vCPUs (AMD EPYC)."]}}